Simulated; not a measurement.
{"formula": "Bi4SnTe7", "space_group": "P-3m1", "property": "surface energy and band edges", "of": {"face": "(0 0 0 1)", "terminations": ["Te, with Bi at 1.70 Å, Te at 3.75 Å and Sn at 5.61 Å beneath it as cut", "Te, with Bi at 1.71 Å, Te at 3.74 Å and Bi at 5.78 Å beneath it as cut"]}, "method": {"name": "r²SCAN+rVV10 on a slab, with HSE06 for the band edges that are marked so", "program": "dft", "known_error": "In our tests on ten faces, ionisation energies were on average 0.4 eV off in HSE06 and 0.8 in r²SCAN, and up to 1.1 and 1.7 too low (MgO), and seven faces' affinities 0.3 and 0.4 eV off on average, and up to 0.9 and 1.2; the surface energy is untested."}, "notes": ["Layers, chains or molecules can stay where the learned potential left them, with forces under the limit, so the outer atoms' moves are unsure.", "The cut breaks no bond between nearest neighbours.", "The slab's two sides differ, so its energy and stress are their means, and any pair of numbers is in the order of the terminations.", "The slab is bare and stoichiometric. A learned potential (PET-OMat) chose its cut and starting positions, from which r²SCAN+rVV10 relaxed it, with its middle held. A reconstruction may have been missed.", "The remaining notes are on the crystal's structure and ground state.", "Without spin–orbit coupling, the gap in r²SCAN+rVV10 of a compound of Pb, Bi or Po can be far wider than the real one, as it is in PbTe and Bi₂Te₃.", "With spin–orbit coupling a gap in r²SCAN+rVV10 is usually too narrow, so it needn't be nearer the real one than the gap without."], "caution": "Some of these results are doubtful; see the notes after them.", "structure": {"cell": {"a": 4.407, "c": 24.574}, "sites": [["Bi", "2d", "1/3", "2/3", 0.159], ["Bi", "2d", "1/3", "2/3", 0.4172], ["Sn", "1a", 0, 0, 0], ["Te", "1b", 0, 0, 0.5], ["Te", "2c", 0, 0, 0.2281], ["Te", "2d", "1/3", "2/3", 0.6523], ["Te", "2d", "1/3", "2/3", 0.9246]], "relaxed_in": "r²SCAN+rVV10", "starting_structure": "a calculated one from the Materials Project", "slab": {"atoms": 24, "thickness_A": 49.1, "surface_cell": {"a": 4.41, "b": 4.41, "gamma": 120.0}}}, "values": {"mean_surface_energy_J_per_m2": 0.16, "cleavage_energy_meV_per_A2": 19.6, "ionisation_energy_eV": [5.07, 5.11], "electron_affinity_eV": [4.41, 4.44], "ionisation_energy_hse06_eV": [5.18, 5.2], "electron_affinity_hse06_eV": [4.36, 4.39], "mean_tensile_surface_stress_averaged_over_directions_N_per_m": 0.2, "outer_atoms_move_out_from_slab_middle_A": [{"Te": -0.02}, {"Te": 0.04}]}, "ground_state": {"method": "r²SCAN+rVV10", "program": "dft", "energy_above_hull_meV_per_atom": 1, "magnetic_order": "none"}, "notes_on_the_results": {"notes": ["The values leave out spin–orbit coupling, which takes the crystal's gap from 0.66 to 0.00 eV, and can move both band edges. If it inverts the bands, the real face may have states that cross the gap.", "The remaining notes are on the crystal's structure and ground state.", "Spin–orbit coupling takes the ground state's density of states at the Fermi level from 0.00 to 0.03 per eV per atom."]}, "run_times": {"this_property": ["The learned potential PET-OMat, first guess at the structure, which DFT may not use (12 atoms): 8 s on 4 vCPUs (Intel Xeon).", "The learned potential PET-OMat, screening and relaxations of candidate slabs (at most 128 atoms, 14 faces): 6.7 min on 16 vCPUs (AMD EPYC).", "r²SCAN+rVV10 single point, 2 runs (24 atoms, 49 k-points, cell with vacuum): 25 s each on 16 vCPUs (AMD EPYC).", "r²SCAN+rVV10 single point, 3 runs (12 atoms): from 13 s (16 k-points, cell with vacuum) to 15 s (49 k-points, cell with vacuum) on 4 vCPUs, summing to 42 s.", "r²SCAN+rVV10 relaxation in a fixed cell, 2 runs (25 k-points, cell with vacuum, 5 steps): 9 s (12 atoms) and 30 s (24 atoms) on 16 vCPUs (AMD EPYC).", "r²SCAN+rVV10 single point with band energies (24 atoms, 49 k-points, bands at 16 k-points, cell with vacuum): 44 s on 16 vCPUs (AMD EPYC).", "r²SCAN+rVV10 single point with band energies, 2 runs (12 atoms, bands at 1 k-point): 12 s (36 k-points) and 14 s (98 k-points) on 4 vCPUs (AMD EPYC).", "HSE06 single point with band energies (12 atoms, 36 k-points, bands at 5 k-points): 52 s on 16 vCPUs (Intel Xeon).", "HSE06 single point (12 atoms, 16 k-points, cell with vacuum): 72 s on 16 vCPUs (AMD EPYC).", "Together these used 3.0 vCPU-hours."]}}